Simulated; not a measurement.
{"formula": "GaAs", "crystal": "GaAs", "space_group": "F-43m", "property": "how much a point defect lowers the lattice thermal conductivity", "of": {"defect": "Cr between the atoms", "charge": 1, "unpaired_electrons": 5, "masses_amu": {"Cr": 52.0}, "1e20_per_cm3_as_percent_of_the_atoms": 0.23}, "series": ["Defects between the atoms in GaAs, at a charge of +1, as scatterers of heat", "Cr between the atoms in GaAs, at each charge, as a scatterer of heat", "Cr between the atoms in different crystals, at a charge of +1, as a scatterer of heat"], "method": {"programs": "VASP 6.6.1 for the forces, phono3py 4.13 for three-phonon scattering and the Boltzmann equation, FourPhonon 1.3 for four-phonon scattering, and our own scripts for the sum over the three lowest branches, isotope scattering (by Tamura's formula), relaxations, force constants and T-matrix", "steps": ["The defect's spin and starting structure were taken from a separate search of ours in VASP, among several structures.", "It was relaxed in r²SCAN in supercells of 64 and 216 sites, and from r²SCAN's structure in HSE06 and in PBEsol in 64, each at that method's own lattice constants, in a uniform background charge, with its spin held. Since one k-point can distort a defect in the small supercell, r²SCAN relaxed it there with 4 symmetric ones, and the force that one alone then leaves was taken out of the other two methods' relaxations. Its distances and stretching constants are given for the large supercell in r²SCAN, and for the small one in the other two. ", "In each of those, force constants were calculated for the guest and its first neighbours, and for any far-moved or spin-bearing atoms and their neighbours, by moves of ±0.02 Å, with symmetry used for equivalent atoms. HSE06 and PBEsol take the change from the small supercell to the large one from r²SCAN. Further out, to about 11 Å, the change in the force constants comes from the defect's strain and the pure crystal's third-order constants.", "Each phonon's rate of scattering is the T-matrix's, which holds to all orders for one defect in an endless crystal (after Mingo and others, 2010). It's averaged over the defect's orientations, multiplied by the concentration, and added to the phonon's other rates. A rate that is given for a frequency is a weighted mean over the phonons within about 12% of it, each scaled to it as the fourth power (or within about 20% and as the square, for the pure crystal's). So near a sharp resonance it can be far from the rate at that very frequency. Mass and bonds interfere, so their separate parts don't add up to the whole. A resonance here is a frequency at which one scattering channel's phase shift rises through an odd multiple of π/2, where that channel scatters as strongly as it can. It may be sharp or very broad, and is counted only if the shift goes on by at least 0.1π before it falls back. The shifts are found with the crystal's spectrum smoothed over about 0.2% of its highest frequency, so a resonance that needs a sharper feature of that spectrum, such as a flat band's edge, isn't counted. In 200 tests on coarser grids of frequencies and wavevectors, 96% gave the same result within 3%. In the others the lowest resonance moved by up to 60%, or was found on only one grid.", "The pure crystal was relaxed in each method, at 0 K and with no thermal expansion. HSE06's was relaxed in r²SCAN with the hybrid's change in the forces and stress added, as found in a supercell of 64 atoms.", "Its harmonic force constants come from moving each atom by ±0.02 Å, in r²SCAN in a supercell of 216 atoms. HSE06's and PBEsol's are those, plus the method's own difference from r²SCAN in 64 atoms. Each supercell has one k-point, away from Γ, and a cutoff of 420 eV. The host's Ga has its d shell in the PAW core. The dipoles' long-range part has VASP's Born charges in PBEsol, and the electronic permittivity in r²SCAN from our DFT code. It's multiplied by 1.01 in HSE06 and 0.88 in PBEsol, as fitted to their distant force constants.", "Its third- and fourth-order constants were fitted to the forces in small, randomly shaken supercells, in r²SCAN and in PBEsol. HSE06 has no fit of its own. It takes r²SCAN's, with the third order multiplied by 1.03, the ratio of the two methods' cubic forces in one shaken supercell.", "The conductivity is the lattice's alone, with three-phonon, four-phonon and natural isotope scattering, and is a mean over directions unless one is named. Relaxation times were summed over a mesh of 29,791 wavevectors, except in the three lowest branches, which our own script summed over 6,000 distinct ones that crowd towards Γ. There the three- and four-phonon rates are interpolated, with the three-phonon ones near Γ calculated on meshes two and four times as fine. For longer waves than were calculated, both are taken to fall as the square of the frequency. What the full solution of the Boltzmann equation adds to the relaxation times' result was taken from a mesh of 9,261 wavevectors, and the tunnelling between branches was added."], "known_error": "This method missed our pass mark against measurements at 300 K. For 11 impurities that give few free carriers, r²SCAN's added thermal resistivity is typically off by a factor of 1.6, either way, where the mark was 1.5. The worst three are off by 2.5 to 3, and the conductivity itself typically by 22%. Of 21 pairs of their samples that differ clearly, 15 are in the right order. A twelfth impurity gave no result. No interstitial is in that check. It's much worse for dopants that give free carriers. For five in Si, 3C-SiC and GaN, the measured added resistivity is typically four times r²SCAN's, and can be far more, probably because the carriers' own scattering is left out. So these values aren't those of a crystal with that many free carriers. The change in the force constants is cut off beyond the nearest atoms, in every method alike. Against r²SCAN's own forces for a frozen sound wave, on ten dopants, that put the bonds' part of the scattering off by about 10% in the middle of the acoustic band, and by a typical factor of 1.5 (2.7 at worst) at the lowest frequencies tested, either way. Against published calculations of 12 defects, r²SCAN's added resistivity is within 40% for nine. For three shallow dopants it's about two to four times smaller than theirs, which we haven't explained."}, "results": {"r²SCAN": {"mean_conductivity_at_300_K_without_free_carriers_W_per_m_K": {"pure": 43.2, "1e17 per cm³": 43.1, "1e18 per cm³": 42.7, "1e19 per cm³": 39.0, "1e20 per cm³": 25.8, "1e21 per cm³": 11.4}, "defects_per_cm3_that_lower_it_by": {"a tenth": 1.1e+19, "half": 1.8e+20}, "with_1e20_defects_per_cm3": {"fall_at_300_K_percent": 40, "added_thermal_resistivity_at_300_K_m_K_per_kW": 16, "conductivity_at_300_K_with_part_of_the_scattering_W_per_m_K": {"the change of the bonds alone, as if the guest had no mass": 30.5}, "other_conductivities_W_per_m_K": {"at 200 K": {"pure": 70.5, "with_defects": 36.0}, "at 400 K": {"pure": 30.7, "with_defects": 20.2}, "at 600 K": {"pure": 19.0, "with_defects": 14.1}, "with boundaries that limit free paths to 20 nm, at 300 K": {"pure": 7.19, "with_defects": 5.49}, "with boundaries that limit free paths to 100 nm, at 300 K": {"pure": 16.6, "with_defects": 10.4}, "with boundaries that limit free paths to 1000 nm, at 300 K": {"pure": 31.2, "with_defects": 17.4}}, "below_which_half_of_the_heat_is_carried_by_relaxation_times_at_300_K": {"frequency_THz": {"pure": 1.8}, "free_path_nm": {"pure": 190}}, "mean_scattering_rates_of_phonons_at_300_K_per_ns": {"0.5 THz": {"by_the_defects": 0.032, "by_their_bonds_alone": 0.023, "in_the_pure_crystal": 2.2}, "1 THz": {"by_the_defects": 0.91, "by_their_bonds_alone": 0.46, "in_the_pure_crystal": 4.8}, "1.5 THz": {"by_the_defects": 18, "by_their_bonds_alone": 4.3, "in_the_pure_crystal": 9.0}, "2 THz": {"by_the_defects": 79, "by_their_bonds_alone": 40, "in_the_pure_crystal": 30}, "3 THz": {"by_the_defects": 35, "by_their_bonds_alone": 27, "in_the_pure_crystal": 49}, "4 THz": {"by_the_defects": 110, "by_their_bonds_alone": 27, "in_the_pure_crystal": 85}}}, "lowest_resonance": {"frequency_THz": 3.5}, "the_guest's_neighbours": [{"to": "4 As", "distance_Å": 2.55, "stretching_constant_eV_per_Å2": 4.1}, {"to": "6 Ga", "distance_Å": 2.89, "stretching_constant_eV_per_Å2": 1.1}], "principal_stiffnesses_against_moving_that_atom_alone_eV_per_Å2": {"Cr": [4.6, 4.6, 4.6]}}, "HSE06": {"mean_conductivity_at_300_K_without_free_carriers_W_per_m_K": {"pure": 46.9, "1e17 per cm³": 46.9, "1e18 per cm³": 46.5, "1e19 per cm³": 43.3, "1e20 per cm³": 29.6, "1e21 per cm³": 13.5}, "defects_per_cm3_that_lower_it_by": {"a tenth": 1.4e+19, "half": 2.1e+20}, "with_1e20_defects_per_cm3": {"fall_at_300_K_percent": 37, "added_thermal_resistivity_at_300_K_m_K_per_kW": 12, "conductivity_at_300_K_with_part_of_the_scattering_W_per_m_K": {"the change of the bonds alone, as if the guest had no mass": 34.7}, "other_conductivities_W_per_m_K": {"at 200 K": {"pure": 76.5, "with_defects": 41.7}, "at 400 K": {"pure": 33.4, "with_defects": 23.1}, "at 600 K": {"pure": 20.8, "with_defects": 16.0}, "with boundaries that limit free paths to 20 nm, at 300 K": {"pure": 7.42, "with_defects": 5.78}, "with boundaries that limit free paths to 100 nm, at 300 K": {"pure": 17.3, "with_defects": 11.3}, "with boundaries that limit free paths to 1000 nm, at 300 K": {"pure": 33.3, "with_defects": 19.7}}, "below_which_half_of_the_heat_is_carried_by_relaxation_times_at_300_K": {"frequency_THz": {"pure": 1.8}, "free_path_nm": {"pure": 220}}, "mean_scattering_rates_of_phonons_at_300_K_per_ns": {"0.5 THz": {"by_the_defects": 0.021, "by_their_bonds_alone": 0.013, "in_the_pure_crystal": 1.9}, "1 THz": {"by_the_defects": 0.56, "by_their_bonds_alone": 0.26, "in_the_pure_crystal": 4.4}, "1.5 THz": {"by_the_defects": 8.1, "by_their_bonds_alone": 2.2, "in_the_pure_crystal": 7.9}, "2 THz": {"by_the_defects": 63, "by_their_bonds_alone": 26, "in_the_pure_crystal": 27}, "3 THz": {"by_the_defects": 32, "by_their_bonds_alone": 27, "in_the_pure_crystal": 50}, "4 THz": {"by_the_defects": 130, "by_their_bonds_alone": 20, "in_the_pure_crystal": 70}}}, "lowest_resonance": {"frequency_THz": 3.6}, "the_guest's_neighbours": [{"to": "4 As", "distance_Å": 2.55, "stretching_constant_eV_per_Å2": 4.2}, {"to": "6 Ga", "distance_Å": 2.89, "stretching_constant_eV_per_Å2": 1.2}], "principal_stiffnesses_against_moving_that_atom_alone_eV_per_Å2": {"Cr": [4.9, 4.9, 4.9]}}, "PBEsol": {"mean_conductivity_at_300_K_without_free_carriers_W_per_m_K": {"pure": 36.9, "1e17 per cm³": 36.9, "1e18 per cm³": 36.5, "1e19 per cm³": 33.3, "1e20 per cm³": 22.7, "1e21 per cm³": 10.8}, "defects_per_cm3_that_lower_it_by": {"a tenth": 1e+19, "half": 2.1e+20}, "with_1e20_defects_per_cm3": {"fall_at_300_K_percent": 38, "added_thermal_resistivity_at_300_K_m_K_per_kW": 17, "conductivity_at_300_K_with_part_of_the_scattering_W_per_m_K": {"the change of the bonds alone, as if the guest had no mass": 26.6}, "other_conductivities_W_per_m_K": {"at 200 K": {"pure": 61.0, "with_defects": 32.5}, "at 400 K": {"pure": 26.2, "with_defects": 17.7}, "at 600 K": {"pure": 16.1, "with_defects": 12.1}, "with boundaries that limit free paths to 20 nm, at 300 K": {"pure": 6.14, "with_defects": 4.75}, "with boundaries that limit free paths to 100 nm, at 300 K": {"pure": 13.6, "with_defects": 8.79}, "with boundaries that limit free paths to 1000 nm, at 300 K": {"pure": 25.8, "with_defects": 14.8}}, "below_which_half_of_the_heat_is_carried_by_relaxation_times_at_300_K": {"frequency_THz": {"pure": 1.6}, "free_path_nm": {"pure": 250}}, "mean_scattering_rates_of_phonons_at_300_K_per_ns": {"0.5 THz": {"by_the_defects": 0.039, "by_their_bonds_alone": 0.026, "in_the_pure_crystal": 1.9}, "1 THz": {"by_the_defects": 1.3, "by_their_bonds_alone": 0.57, "in_the_pure_crystal": 5.0}, "1.5 THz": {"by_the_defects": 47, "by_their_bonds_alone": 9.9, "in_the_pure_crystal": 11}, "2 THz": {"by_the_defects": 71, "by_their_bonds_alone": 49, "in_the_pure_crystal": 44}, "3 THz": {"by_the_defects": 50, "by_their_bonds_alone": 42, "in_the_pure_crystal": 70}, "4 THz": {"by_the_defects": 74, "by_their_bonds_alone": 39, "in_the_pure_crystal": 130}}}, "lowest_resonance": {"frequency_THz": 3.2}, "the_guest's_neighbours": [{"to": "4 As", "distance_Å": 2.54, "stretching_constant_eV_per_Å2": 3.8}, {"to": "6 Ga", "distance_Å": 2.88, "stretching_constant_eV_per_Å2": 1.0}], "principal_stiffnesses_against_moving_that_atom_alone_eV_per_Å2": {"Cr": [4.1, 4.1, 4.1]}}}, "agreement": "At 300 K, 1e20 of these defects per cm³ lower the mean conductivity by 40% in r²SCAN, 37% in HSE06 and 38% in PBEsol. So the methods roughly agree on the added resistivity, whose largest value is 1.36 times the smallest. The lowest resonance is at 3.5 THz in r²SCAN, 3.6 THz in HSE06 and 3.2 THz in PBEsol.", "structure": {"host": {"cell_in_Å": {"r²SCAN": {"a": 5.672}, "HSE06": {"a": 5.667}, "PBEsol": {"a": 5.683}}, "sites_in_r²SCAN": [["Ga", "4a", 0.0, 0.0, 0.0], ["As", "4c", 0.25, 0.25, 0.25]], "starting_structure": "a measured one from the Crystallography Open Database"}, "the_guest's_place_in_r²SCAN_as_fractions_of_the_cell": [0.501, 0.0, 0.0], "nearby_atoms_in_r²SCAN_in_Å_from_the_guest_with_x_along_a_and_y_in_the_plane_of_a_and_b": [["Cr", 0.0, 0.0, 0.0], ["As", -1.48, 1.47, 1.48], ["As", 1.47, -1.48, 1.48], ["As", -1.48, -1.48, -1.47], ["As", 1.47, 1.47, -1.47], ["Ga", 0.0, 2.89, 0.0], ["Ga", 2.89, 0.0, 0.0], ["Ga", 0.0, 0.0, -2.89], ["Ga", -2.9, 0.0, 0.0], ["Ga", 0.0, 0.0, 2.9], ["Ga", 0.0, -2.9, 0.0]]}, "notes": {"on all the methods": ["These values are for this defect alone, spread at random, with no clusters or precipitates. The higher concentrations may be far more than the crystal can dissolve.", "A charged defect comes with free carriers or with other defects that balance its charge, and their own scattering is left out, as is any heat that carriers conduct. For a shallow dopant, the free carriers can scatter more than the dopant does.", "The charge's pull on the ions is included only within the supercell. In 16 tests in r²SCAN, carrying it on to 11 Å by Coulomb's law typically raised the added resistivity by about 10% (from −4 to +21%), so it's probably a little low here, unless other charges screen that pull. The rates at the lowest frequencies typically rose by half, and at most nearly threefold, while some others fell. In 56 more tests it moved the lowest resonance by over 10% in about a tenth, and at most by a factor of two.", "Scattering by the defect's spin, or by its hopping between equivalent distortions, is left out.", "Spin–orbit coupling is left out.", "In r²SCAN, the added resistivity at 1e20 per cm³ changes by 1% without the finest mesh of wavevectors, by relaxation times.", "The pure crystal's own force constants and scattering rates were calculated once beforehand, in 113 core-hours, which the runs below leave out.", "VASP prints its BRMIX warning once in a charged cell's first, rough run, since that starts from neutral atoms' density. That one is harmless."]}, "run_times": ["r²SCAN relaxation in VASP, 2 runs (65 to 217 atoms): 825 to 4,972 s each on 32 vCPUs (AMD EPYC, Intel Xeon).", "r²SCAN relaxation in VASP (65 atoms): 150 s on 16 vCPUs (Intel Xeon).", "r²SCAN force constants in VASP (65 atoms): 965 s on 16 vCPUs (AMD EPYC).", "the change in the force constants, and the supercell's stability, 4 runs: 2 to 3 s each on 4 vCPUs (AMD EPYC, Intel Xeon).", "r²SCAN force constants in VASP, 3 runs (217 atoms): 2,342 to 5,569 s each on 32 vCPUs (AMD EPYC).", "the T-matrix, and the Boltzmann equation in phono3py, 3 runs: 287 to 412 s each on 16 vCPUs (AMD EPYC, Intel Xeon).", "the scattering's phase shifts, for any resonances, 3 runs: 86 to 90 s each on 16 vCPUs (Intel Xeon).", "HSE06 relaxation in VASP (65 atoms): 902 s on 16 vCPUs (AMD EPYC).", "HSE06 single point, with the orbitals' phases, in VASP (65 atoms): 451 s on 16 vCPUs (AMD EPYC).", "HSE06 force constants in VASP, 3 runs (65 atoms): 1,254 to 1,788 s each on 16 vCPUs (AMD EPYC).", "PBEsol relaxation in VASP (65 atoms): 207 s on 16 vCPUs (AMD EPYC).", "PBEsol force constants in VASP (65 atoms): 737 s on 16 vCPUs (AMD EPYC)."]}